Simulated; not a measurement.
{"formula": "CaYZn4", "space_group": "Immm", "property": "Bader charges", "method": {"name": "r²SCAN, with Bader's analysis of the density", "program": "our DFT code", "known_error": "In our tests on over 100 crystals, our DFT code's and VASP's mean charges of an element differed by 0.01 e in the median, and by about 0.3 e at most, in perchlorates, where our DFT code's match a calculation with all the electrons."}, "notes": ["A Bader charge is not an oxidation state: in a salt it's usually smaller, and in an alloy it also counts how the atoms share the space.", "Our own script averages the atoms' charges, and gives any maximum of the density on a bond between two like atoms of a non-metal or metalloid to those atoms.", "Electrons between the atoms, as in an electride, count as an atom's unless the density has a maximum there."], "values": {"mean_charges_e": {"Ca": 1.37, "Y": 1.62, "Zn": -0.75}, "mean_basin_volumes_Å3": {"Ca": 14.1, "Y": 16.9, "Zn": 23.1}}, "structure": {"cell": {"a": 4.431, "b": 7.263, "c": 7.659}, "sites": [["Ca", "2a", 0, 0, 0], ["Y", "2d", 0.5, 0, 0.5], ["Zn", "8l", 0, 0.2379, 0.3326]], "relaxed_in": "r²SCAN", "starting_structure": "a calculated one from the Alexandria database"}, "ground_state": {"method": "r²SCAN", "program": "our DFT code", "energy_above_hull_meV_per_atom": 18, "magnetic_order": "none"}, "run_times": {"this_property": ["Our DFT code, r²SCAN single point with Bader charges (6 atoms, 768 k-points): 15 s on 4 vCPUs (AMD EPYC)."]}}